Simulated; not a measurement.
{"formula": "KRh(SO4)2", "space_group": "C2/m", "property": "spin–orbit splittings at the band edges", "method": {"name": "r²SCAN with spin–orbit coupling", "program": "dft", "known_error": "In our tests on 11 semiconductors with no atom heavier than tellurium, r²SCAN's split-off energies were typically 5% under the measured ones (in Carrier and Wei, arXiv:cond-mat/0403409), while its gaps are usually too narrow, and its spin splittings have had only one test against measurement (Sakano et al., arXiv:1205.3005)."}, "notes": ["The bands, and so the gap, were made self-consistent with spin–orbit coupling, with no atom moved.", "The crystal has an inversion, which with time reversal keeps every level twofold, so no band's spins are split.", "Coordinates of k are in the reciprocal axes of the conventional cell.", "The remaining notes are on the crystal's structure and ground state.", "In our tests on compounds of Rh, Ir, Pd, Pt or Au with oxygen or a halogen, the gap in r²SCAN was typically 30 to 50% narrower than HSE06's, which may itself be too wide."], "structure": {"cell": {"a": 7.977, "b": 5.181, "c": 7.874, "beta": 96.44}, "sites": [["K", "2a", 0, 0, 0], ["Rh", "2c", 0, 0, 0.5], ["S", "4i", 0.3783, 0, 0.6963], ["O", "4i", 0.2544, 0, 0.5418], ["O", "4i", 0.3109, 0, 0.8591], ["O", "8j", 0.0107, 0.2659, 0.3111]], "relaxed_in": "r²SCAN", "starting_structure": "a calculated one, made by putting other elements into a structure from the Materials Project or the Crystallography Open Database and relaxing it with the learned potential PET-OMat"}, "values": {"r²SCAN_gap_without_the_coupling_eV": 1.85, "r²SCAN_gap_with_the_coupling_eV": 1.85, "valence_top_at": "zone-boundary point k = (0.5, 0.5, −0.5)", "conduction_bottom_at": "zone-boundary point k = (0.5, 0.5, 0)", "valence_spin_splitting_meV": 0, "valence_spin_splitting_coefficient_α_eV_Å": 0, "conduction_spin_splitting_meV": 0, "conduction_spin_splitting_coefficient_α_eV_Å": 0}, "ground_state": {"method": "r²SCAN", "program": "dft", "energy_above_hull_meV_per_atom": 0, "magnetic_order": "none"}, "notes_on_the_results": {"notes": ["Without the coupling, neither edge is a threefold level that lies clear of the other bands, so no split-off energy is given."]}, "run_times": {"this_property": ["r²SCAN+SOC single point with band energies (12 atoms, 64 k-points, with a search for the band edges over many further k-points): 8 s on 16 vCPUs (AMD EPYC)."]}}